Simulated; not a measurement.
{"formula": "LiVCoGa", "space_group": "F-43m", "property": "relaxed structure and formation energy", "method": {"name": "r²SCAN", "program": "dft", "known_error": "On alloys and other crystals with few anions or none in our tests, it missed measured formation enthalpies by 0.05 eV per atom and volumes by 1.5% on average. Its competing phases and elements may have used any of our builds. Put on one zero, their energies agreed within 0.13 meV per atom in nine of ten, but about one magnetic run in fifty ended in another state."}, "notes": ["A learned potential took the relaxation's first steps, and DFT finished it. No distortion of lower symmetry was looked for, except any that an order of spins or orbitals brings, so the crystal may be unstable against one.", "The hull is built from a list of measured and predicted phases of these elements, in the same method. Most of those were relaxed by a learned potential and then loosely by DFT, which in a few left the potential's cell as it was.", "In our tests the cohesive energies of 22 transition metals missed by 0.4 eV per atom on average, and a compound carries its elements' errors in proportion.", "Our list of phases has no other structure of this formula, so none was compared.", "r²SCAN puts the magnetic metals Cr, Fe and Co too low in energy beside many of their compounds, so one that has been made can seem unstable, most of all where that element is among its competing phases. In our tests, the formation energies of CoSb, Co₂P, Zr₂Co, HfCo₂, FeGe, FeSi and Cr₃Si lay about 0.1 to 0.2 eV per atom above measured ones, but those of Pt's alloys with Cr or Fe (CrPt₃, FePt, FePt₃ and Fe₃Pt) lay about as far below.", "In an intermetallic compound, boride, carbide or silicide of a transition metal, the gap in r²SCAN can be too wide as well as too narrow."], "structure": {"cell": {"a": 5.696}, "sites": [["Li", "4a", 0, 0, 0], ["V", "4c", 0.25, 0.25, 0.25], ["Co", "4b", 0.5, 0.5, 0.5], ["Ga", "4d", 0.75, 0.75, 0.75]], "relaxed_in": "r²SCAN", "before_relaxation": {"source": "a calculated one from the Alexandria database", "space_group": "F-43m", "cell": {"a": 5.751}, "sites": [["Li", "4a", 0, 0, 0], ["V", "4c", 0.25, 0.25, 0.25], ["Co", "4b", 0.5, 0.5, 0.5], ["Ga", "4d", 0.75, 0.75, 0.75]]}}, "values": {"formation_energy_eV_per_atom": -0.232, "energy_above_hull_meV_per_atom": 66, "cohesive_energy_eV_per_atom": 3.69, "band_gap_eV": 0.75, "gap_is_direct": false, "least_direct_gap_eV": 1.04, "density_g_per_cm3": 6.7, "volume_Å3_per_atom": 11.55, "magnetic_order": "none", "dimensions_of_bonding": 3, "is_polar": false, "nearest_neighbours_Å": {"Li–Ga": 2.47, "Li–V": 2.47, "V–Co": 2.47}, "neighbours": {"Li": "4 V at 2.47 Å, 4 Ga at 2.47 Å and 6 Co at 2.85 Å", "V": "4 Li at 2.47 Å, 4 Co at 2.47 Å and 6 Ga at 2.85 Å", "Co": "4 V at 2.47 Å, 4 Ga at 2.47 Å and 6 Li at 2.85 Å", "Ga": "4 Li at 2.47 Å, 4 Co at 2.47 Å and 6 V at 2.85 Å"}, "lowest_mixture_of_other_formulas": [{"formula": "Co2VGa", "space_group": "Fm-3m", "share_of_atoms": 0.438, "formation_energy_eV_per_atom": -0.318, "structure_is_from": "the Materials Project"}, {"formula": "Li2Ga", "space_group": "Cmcm", "share_of_atoms": 0.375, "formation_energy_eV_per_atom": -0.323, "structure_is_from": "the Materials Project"}, {"formula": "V3Co", "space_group": "Pm-3n", "share_of_atoms": 0.125, "formation_energy_eV_per_atom": -0.16, "structure_is_from": "the Materials Project"}, {"formula": "V3Ga", "space_group": "Fm-3m", "share_of_atoms": 0.062, "formation_energy_eV_per_atom": -0.278, "structure_is_from": "our own calculations"}], "energy_above_that_mixture_meV_per_atom": 66}, "notes_on_the_results": {"notes": ["The formation energy is relative to bcc Li, bcc V, ferromagnetic fcc Co (lower in r²SCAN than its usual form) and α-Ga.", "No moments survive from a start with parallel spins.", "The band gap is indirect, from W to X. The least direct gap lies at W."]}, "run_times": {"relaxation_and_ground_state": ["The learned potential PET-OMat, first guess at the structure, which DFT may not use (4 atoms): 12 s on 4 vCPUs (Intel Xeon).", "r²SCAN single point, 3 runs (4 atoms): from 5 s (1,024 k-points) to 7 s (9×9×9 k-mesh) on 4 vCPUs (Intel Xeon), summing to 19 s.", "r²SCAN relaxation (4 atoms, 7×7×7 k-mesh, 4 steps): 7 s on 4 vCPUs (Intel Xeon).", "r²SCAN single point with band energies, 2 runs (4 atoms, 8×8×8 k-mesh): 5 s (bands at 23 k-points) and 8 s (bands at 98 k-points) on 4 vCPUs (Intel Xeon).", "Together these used 3.4 vCPU-minutes."]}}